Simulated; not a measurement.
{"formula": "Y3ZrO6", "space_group": "R-3", "property": "electric field gradients and quadrupole couplings", "method": {"name": "r²SCAN", "program": "dft", "known_error": "In our tests on 74 crystals, 83 quadrupole couplings of various elements lay typically 10% from the measured ones, and within 25% four times in five, though small ones can be far off."}, "notes": ["The gradients are for atoms at rest. Vzz is the tensor's principal value of largest size. A coupling is the size of eQVzz/h, for the isotope's tabulated quadrupole moment Q (Stone, IAEA, INDC(NDS)-0833, 2021). A site's number counts its element's sites in the structure's order."], "caution": "Some of these results are doubtful; see the notes after them.", "structure": {"cell": {"a": 9.476, "c": 11.17}, "sites": [["Y", "18f", 0.0368, 0.256, 0.2166], ["Zr", "3a", 0, 0, 0], ["Zr", "3b", 0, 0, 0.5], ["O", "18f", 0.0289, 0.2278, 0.4151], ["O", "18f", 0.032, 0.1871, 0.8849]], "relaxed_in": "r²SCAN", "starting_structure": "a calculated one from the Alexandria database"}, "values": {"sites": {"Y": {"Vzz_1e21_V_per_m2": -6.69, "asymmetry": 0.93}, "Zr1": {"Vzz_1e21_V_per_m2": -5.57, "asymmetry": 0.0, "isotope": "91Zr", "quadrupole_coupling_size_MHz": 23.7, "highest_NQR_line_MHz": 7.11}, "Zr2": {"Vzz_1e21_V_per_m2": 4.48, "asymmetry": 0.0, "isotope": "91Zr", "quadrupole_coupling_size_MHz": 19.0, "highest_NQR_line_MHz": 5.71}, "O1": {"Vzz_1e21_V_per_m2": -1.4, "asymmetry": 0.61, "Vzz_axis": "at 44° to its shortest bond (to Y)", "isotope": "17O", "quadrupole_coupling_size_MHz": 0.869, "highest_NQR_line_MHz": 0.245}, "O2": {"Vzz_1e21_V_per_m2": -1.46, "asymmetry": 0.49, "Vzz_axis": "towards a neighbouring Zr", "isotope": "17O", "quadrupole_coupling_size_MHz": 0.905, "highest_NQR_line_MHz": 0.26}}}, "ground_state": {"method": "r²SCAN", "program": "dft", "energy_above_hull_meV_per_atom": 88, "magnetic_order": "none"}, "notes_on_the_results": {"notes": ["By Löwdin's projections, O1's p orbital along the axis of Vzz holds 1.69 electrons, and the two across it 1.67 each on average; O2's p orbital along the axis of Vzz holds 1.68 electrons, and the two across it 1.67 each on average. These counts move charge from anions to cations, so they compare only between sites with like neighbours, and to about 0.03 electron. In our tests an imbalance of under 0.2 electron followed the gradient poorly.", "Where the asymmetry is near 1, Vzz's sign and axis say little.", "The remaining notes are on the crystal's structure and ground state.", "In r²SCAN, a gap as narrow as this crystal's is often half the real one, or less."]}, "run_times": {"this_property": ["r²SCAN single point with electric field gradients (20 atoms, 128 k-points): 19 s on 4 vCPUs (AMD EPYC).", "r²SCAN single point (20 atoms, 128 k-points): 18 s on 4 vCPUs (AMD EPYC).", "Together these used 2.5 vCPU-minutes."]}}